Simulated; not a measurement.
{"formula": "Sr2Cu2ThSe5", "space_group": "C2/m", "property": "relaxed structure and formation energy", "method": {"name": "r²SCAN+rVV10", "program": "our DFT code", "known_error": "On compounds with a large volume per atom in our tests, it missed measured formation enthalpies by 0.06 eV per atom and volumes by 1.7% on average. Its competing phases and elements may have used any of our builds. Put on one zero, their energies agreed within 0.13 meV per atom in nine of ten, but about one magnetic run in fifty ended in another state."}, "notes": ["A learned potential took the relaxation's first steps, and DFT finished it. No distortion of lower symmetry was looked for, except any that an order of spins or orbitals brings, so the crystal may be unstable against one.", "The values with spin–orbit coupling rest on a further run, with no atom moved. All the others leave it out. In our tests on ThN and ThTe, the coupling raised the formation energy by 0.01 eV per atom in our DFT code, but by 0.06 and 0.03 in VASP.", "The hull is built from a list of measured and predicted phases of these elements, in the same method. Most of those were relaxed by a learned potential and then loosely by DFT, which in a few left the potential's cell as it was.", "In our tests the cohesive energies of 22 transition metals missed by 0.4 eV per atom on average, and a compound carries its elements' errors in proportion.", "In our tests the cohesive energies of Th to Cm missed by up to 1 eV per atom.", "A label such as Se1 counts that element's sites, in the structure's order.", "Our list of phases has no other structure of this formula, so none was compared.", "Thorium has no stable isotope, so this crystal is radioactive.", "r²SCAN+rVV10 puts Cu's and Ag's filled d levels too high, so such a compound's gap is typically 0.6 to 1.1 eV too narrow, and can close."], "structure": {"cell": {"a": 13.58, "b": 4.166, "c": 9.641, "beta": 115.27}, "sites": [["Sr", "4i", 0.1703, 0, 0.687], ["Cu", "4i", 0.444, 0, 0.7086], ["Th", "2a", 0, 0, 0], ["Se", "2d", 0, 0.5, 0.5], ["Se", "4i", 0.159, 0, 0.3173], ["Se", "4i", 0.3769, 0, 0.0724]], "relaxed_in": "r²SCAN+rVV10", "before_relaxation": {"source": "a calculated one, made by putting other elements into a structure from the Materials Project or the Crystallography Open Database and relaxing it with the learned potential PET-OMat", "space_group": "C2/m", "cell": {"a": 13.694, "b": 4.206, "c": 9.736, "beta": 115.21}, "sites": [["Sr", "4i", 0.1693, 0, 0.6856], ["Cu", "4i", 0.4445, 0, 0.7111], ["Th", "2a", 0, 0, 0], ["Se", "2d", 0, 0.5, 0.5], ["Se", "4i", 0.1588, 0, 0.3153], ["Se", "4i", 0.3774, 0, 0.0707]]}}, "values": {"formation_energy_eV_per_atom": -1.617, "energy_above_hull_meV_per_atom": 7, "cohesive_energy_eV_per_atom": 4.82, "band_gap_eV": 0.89, "gap_is_direct": false, "least_direct_gap_eV": 1.02, "density_g_per_cm3": 6.26, "volume_Å3_per_atom": 24.66, "magnetic_order": "none", "formation_energy_with_spin_orbit_eV_per_atom": -1.615, "band_gap_with_spin_orbit_eV": 0.85, "least_direct_gap_with_spin_orbit_eV": 1.02, "dimensions_of_bonding": 3, "is_polar": false, "nearest_neighbours_Å": {"Cu–Se": 2.43, "Th–Se": 2.9, "Sr–Se": 3.06}, "neighbours": {"Sr": "8 Se at 3.06 to 3.57 Å", "Cu": "4 Se (1 at 2.43, 1 at 2.45 and 2 at 2.46 Å) and 2 Th at 3.31 Å [CuSe₄ tetrahedron, angles 100 to 116°]", "Th": "6 Se (2 at 2.90 and 4 at 2.94 Å) and 4 Cu at 3.31 Å [ThSe₆ octahedron]", "Se1": "2 Cu at 2.43 Å (180° apart) and 4 Sr at 3.06 Å", "Se2": "2 Cu at 2.46 Å (116° apart), 1 Th at 2.90 Å and 3 Sr (2 at 3.13 and 1 at 3.50 Å)", "Se3": "1 Cu at 2.45 Å, 2 Th at 2.94 Å and 3 Sr (2 at 3.38 and 1 at 3.57 Å)"}, "shortest_distances_of_other_pairs_Å": {"Sr–Cu": 3.63}, "lowest_mixture_of_other_formulas": [{"formula": "SrSe", "space_group": "Fm-3m", "share_of_atoms": 0.4, "formation_energy_eV_per_atom": -2.388, "structure_is_from": "the Materials Project"}, {"formula": "Cu2Th3Se7", "space_group": "P6_3", "share_of_atoms": 0.4, "formation_energy_eV_per_atom": -1.596, "structure_is_by_analogy": true}, {"formula": "Cu3Se2", "space_group": "P-42_1m", "share_of_atoms": 0.167, "formation_energy_eV_per_atom": -0.182, "structure_is_from": "the Materials Project"}, {"formula": "Cu", "share_of_atoms": 0.033}], "energy_above_that_mixture_meV_per_atom": 7}, "notes_on_the_results": {"notes": ["Through its 8 Se, Sr shares faces with 2 Sr, edges with 5 Sr, 5 Cu and 3 Th, and corners with 2 Sr, 3 Cu and 3 Th. Through its 4 Se, Cu shares edges with 5 Sr and 2 Th, and corners with 3 Sr and 3 Cu (Cu–Se–Cu 116 to 180°). Through its 6 Se, Th shares edges with 6 Sr, 4 Cu and 2 Th, and corners with 6 Sr.", "The formation energy is relative to fcc Sr (ferromagnetic in r²SCAN+rVV10, unlike the real metal; the moments lower that metal by about 8 meV per Sr atom), fcc Cu, fcc Th and trigonal Se.", "No moments survive from a start with parallel spins.", "The band gap is indirect, from Γ to the zone-boundary point k = (1, 0, 0). The least direct gap lies at the zone-boundary point k = (1, 0, 0). Here k is in the reciprocal axes of the conventional cell."]}, "run_times": {"relaxation_and_ground_state": ["The learned potential PET-MAD, first guess at the structure, which DFT may not use (10 atoms): 13 s on 4 vCPUs (Intel Xeon).", "Our DFT code, r²SCAN+rVV10 single point, 2 runs (10 atoms): 9 s (54 k-points) and 20 s (36 k-points, spin-polarised) on 4 vCPUs (Intel Xeon).", "Our DFT code, r²SCAN+rVV10 single point (10 atoms, 144 k-points): 6 s on 16 vCPUs (AMD EPYC).", "Our DFT code, r²SCAN+rVV10 relaxation, 2 runs (10 atoms): 15 s (108 k-points, 2 steps) and 26 s (36 k-points, 7 steps) on 4 vCPUs.", "Our DFT code, r²SCAN+rVV10 single point with band energies, 2 runs (10 atoms, 108 k-points): 25 s (bands at 10 k-points) and 71 s (bands at 157 k-points) on 4 vCPUs (Intel Xeon).", "Our DFT code, r²SCAN+rVV10+SOC single point with band energies (10 atoms, 54 k-points, bands at 12 k-points): 4 s on one H100 GPU.", "Together these used 14 vCPU-minutes and 4 s of an H100."]}}